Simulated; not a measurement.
{"material": "amorphous Si₀.₆Hf₀.₄O₂ on InGaAs₂", "family": "amorphous insulators on silicon, germanium and other cubic channels", "design": {"channel": "InGaAs2", "host": "Si", "guest": "Hf", "share": 0.4, "nitrogen": 0}, "what": "one cell of amorphous Si₀.₆Hf₀.₄O₂", "formula": "Hf14O70Si21", "method": "Quenched from the melt with the learned potential PET-MAD, which also gave the vibrations, and relaxed with its cell in r²SCAN (our DFT code). The gap with vibrations is from one snapshot, so its difference from the gap at rest is noisy. A gap is at Γ. It passes over one filled level for every 20 anions, and up to as many empty ones that are spread over fewer than ten atoms. The optical permittivity is from r²SCAN in VASP.", "check_against_measurements": {"summary": "This method failed its check, against internal photoemission from one group on 12 channels and photoemission from seven groups on silicon. Between channels, a change in the insulator's conduction edge over the channel's valence edge was 0.68 eV off (root mean square), where 0.5 was allowed and predicting no change gives 0.70. A change of insulator was 0.69 eV off for electrons, against 0.64, and 0.87 for holes, against 0.92. Without silica, both were about twice as far off as predicting no change. Against internal photoemission, the conduction edges of insulators other than silica lay 0.5 eV too low on silicon, on average, and 0.5 eV too high on germanium. Barriers for holes were 0.7 eV too high on average, and Al₂O₃'s and HfO₂'s on silicon 0.9 to 2.3 eV too high. Nine of the alloy channels weren't compared, SiGe among them. The channel's gap, which the barrier for electrons subtracts, is unchecked, as are the density, the permittivity and the bonds.", "properties": {}}, "caveats": ["By our own rule, a cell is partly crystallised if its cations' strongest Bragg peak is over half a perfect crystal's. Glassy ones have 0.15 to 0.4 of it, and some lie between.", "The hybrid's gaps of these glasses can miss those of real films by about 2 eV either way. Silica's is 9.9 eV against a measured 8.9 (Afanas'ev and Stesmans, 2000)."], "quench_ps": 13.8, "partly_crystallised": false, "density_g_cm3": 4.085, "optical_permittivity_zz": 2.503, "gap_ev": {"r2scan": 5.399, "hse06": 6.018, "dielectric_dependent_pbe0": 8.262, "dielectric_dependent_pbe0_with_vibrations": 7.915}, "cations": {"Hf": {"anions_around": 5.0, "median_bond_angstrom": 1.987}, "Si": {"anions_around": 4.0, "median_bond_angstrom": 1.623}}, "largest_force_left_ev_angstrom": 0.037, "structure_from_learned_potential": {"lattice_angstrom": [[11.942, 0.0, 0.0], [0.0, 11.942, 0.0], [0.0, 0.0, 11.942]], "sites_fractional": [["Si", 0.8834, 0.0066, 0.794], ["O", 0.1379, 0.3828, 0.9442], ["Si", 0.5162, 0.6994, 0.1485], ["Si", 0.3671, 0.5331, 0.4502], ["Hf", 0.1004, 0.4298, 0.7896], ["O", 0.2589, 0.4385, 0.7598], ["O", 0.6671, 0.4428, 0.0384], ["Si", 0.063, 0.0312, 0.9724], ["Si", 0.9782, 0.1484, 0.3739], ["O", 0.8818, 0.9423, 0.6723], ["Si", 0.5353, 0.8456, 0.9371], ["O", 0.4399, 0.5217, 0.5673], ["O", 0.4261, 0.1595, 0.0911], ["O", 0.6725, 0.9708, 0.645], ["O", 0.6278, 0.6136, 0.645], ["O", 0.83, 0.6516, 0.2519], ["O", 0.4568, 0.9197, 0.6642], ["Hf", 0.2404, 0.8179, 0.9498], ["O", 0.8637, 0.1394, 0.7656], ["O", 0.0468, 0.6429, 0.1874], ["O", 0.9543, 0.8312, 0.2664], ["Si", 0.0207, 0.6934, 0.8444], ["O", 0.0017, 0.3283, 0.1124], ["Hf", 0.7427, 0.7141, 0.7828], ["Hf", 0.7345, 0.0343, 0.0228], ["O", 0.3383, 0.1947, 0.8924], ["Si", 0.6566, 0.6985, 0.5394], ["O", 0.2289, 0.0396, 0.1805], ["O", 0.0932, 0.1704, 0.978], ["O", 0.2096, 0.2762, 0.1486], ["O", 0.5512, 0.7788, 0.5245], ["O", 0.0066, 0.6564, 0.9763], ["O", 0.1152, 0.4366, 0.2752], ["O", 0.9503, 0.3175, 0.8881], ["Hf", 0.3266, 0.2828, 0.4895], ["O", 0.5304, 0.0896, 0.5384], ["O", 0.5065, 0.5638, 0.1242], ["Si", 0.5928, 0.4616, 0.1495], ["Hf", 0.1106, 0.9317, 0.2199], ["O", 0.8306, 0.1641, 0.9782], ["O", 0.1283, 0.7784, 0.8355], ["O", 0.5673, 0.7624, 0.0389], ["Hf", 0.2592, 0.1462, 0.0628], ["Hf", 0.0893, 0.5115, 0.4175], ["O", 0.9975, 0.6457, 0.3951], ["Si", 0.7788, 0.9114, 0.59], ["O", 0.2225, 0.661, 0.0164], ["O", 0.5358, 0.096, 0.7663], ["Hf", 0.4981, 0.1415, 0.9197], ["O", 0.9847, 0.4182, 0.5055], ["O", 0.7558, 0.7709, 0.6088], ["O", 0.7922, 0.9592, 0.8829], ["O", 0.4503, 0.9191, 0.3448], ["Si", 0.0436, 0.3046, 0.5514], ["Si", 0.0977, 0.3208, 0.2111], ["O", 0.6152, 0.801, 0.8362], ["O", 0.5213, 0.3054, 0.8869], ["O", 0.0535, 0.3101, 0.6849], ["O", 0.0048, 0.999, 0.8553], ["O", 0.4126, 0.6289, 0.3711], ["Si", 0.9566, 0.6947, 0.2766], ["O", 0.0403, 0.5804, 0.7714], ["O", 0.4998, 0.4857, 0.7756], ["O", 0.1961, 0.9921, 0.9636], ["Si", 0.5412, 0.2087, 0.1524], ["Hf", 0.4804, 0.0688, 0.383], ["O", 0.4013, 0.8458, 0.9152], ["O", 0.0196, 0.0189, 0.3449], ["O", 0.7032, 0.6375, 0.4312], ["O", 0.5721, 0.9773, 0.9688], ["O", 0.3347, 0.8002, 0.5175], ["Si", 0.1002, 0.6842, 0.071], ["O", 0.6165, 0.7126, 0.2427], ["Hf", 0.3519, 0.7864, 0.3449], ["Hf", 0.3802, 0.3342, 0.7881], ["O", 0.7616, 0.9695, 0.1689], ["Hf", 0.8495, 0.966, 0.3073], ["O", 0.382, 0.4068, 0.4012], ["Si", 0.7048, 0.6246, 0.2943], ["O", 0.1986, 0.8265, 0.3078], ["O", 0.1688, 0.3182, 0.4977], ["O", 0.9004, 0.7467, 0.8104], ["Si", 0.0426, 0.2995, 0.988], ["O", 0.3884, 0.2709, 0.6422], ["O", 0.4013, 0.7564, 0.1825], ["Si", 0.4933, 0.5787, 0.6757], ["O", 0.532, 0.3418, 0.1725], ["O", 0.7445, 0.3142, 0.8241], ["O", 0.0531, 0.2299, 0.2993], ["O", 0.6697, 0.4987, 0.2566], ["O", 0.7908, 0.9216, 0.4572], ["O", 0.1223, 0.821, 0.0831], ["O", 0.624, 0.1713, 0.0481], ["Hf", 0.6444, 0.43, 0.8788], ["O", 0.9905, 0.1884, 0.5036], ["O", 0.4341, 0.6993, 0.6958], ["Si", 0.4358, 0.8013, 0.6017], ["O", 0.0037, 0.0038, 0.0887], ["O", 0.3431, 0.153, 0.3954], ["O", 0.2352, 0.5527, 0.4792], ["Si", 0.8434, 0.2327, 0.8623], ["O", 0.7276, 0.5678, 0.8416], ["O", 0.5691, 0.1445, 0.2654], ["Si", 0.5467, 0.022, 0.654], ["O", 0.8493, 0.1304, 0.338]]}, "structure_after_r2scan": {"lattice_angstrom": [[12.135, -0.134, 0.039], [-0.134, 11.858, -0.144], [0.039, -0.144, 11.893]], "sites_fractional": [["Si", 0.8832, 0.0063, 0.7948], ["O", 0.1426, 0.3819, 0.9447], ["Si", 0.514, 0.6986, 0.1485], ["Si", 0.3592, 0.5302, 0.4543], ["Hf", 0.1017, 0.4305, 0.7921], ["O", 0.2565, 0.4332, 0.754], ["O", 0.664, 0.4456, 0.0343], ["Si", 0.0624, 0.0293, 0.9757], ["Si", 0.9785, 0.1523, 0.3703], ["O", 0.8848, 0.944, 0.6696], ["Si", 0.5291, 0.8428, 0.936], ["O", 0.4392, 0.5234, 0.5657], ["O", 0.4257, 0.1568, 0.0893], ["O", 0.6796, 0.9719, 0.6425], ["O", 0.626, 0.6159, 0.6442], ["O", 0.825, 0.656, 0.2502], ["O", 0.4649, 0.9229, 0.6643], ["Hf", 0.2362, 0.8158, 0.948], ["O", 0.8652, 0.1397, 0.7705], ["O", 0.0384, 0.6394, 0.1833], ["O", 0.9563, 0.8321, 0.2619], ["Si", 0.0154, 0.6968, 0.8416], ["O", 0.0123, 0.3328, 0.1188], ["Hf", 0.7402, 0.7197, 0.7809], ["Hf", 0.7277, 0.032, 0.0193], ["O", 0.3405, 0.1936, 0.8912], ["Si", 0.655, 0.6995, 0.5385], ["O", 0.2314, 0.0403, 0.1803], ["O", 0.0946, 0.1695, 0.9827], ["O", 0.2155, 0.277, 0.1513], ["O", 0.5515, 0.7774, 0.5234], ["O", 0.9962, 0.6677, 0.975], ["O", 0.1281, 0.4431, 0.2803], ["O", 0.9525, 0.3161, 0.8988], ["Hf", 0.3282, 0.2728, 0.4982], ["O", 0.5429, 0.0896, 0.5362], ["O", 0.504, 0.5618, 0.1223], ["Si", 0.5894, 0.4618, 0.1459], ["Hf", 0.1149, 0.9327, 0.2248], ["O", 0.8262, 0.1622, 0.9822], ["O", 0.123, 0.7827, 0.8342], ["O", 0.5616, 0.7626, 0.0384], ["Hf", 0.2611, 0.1454, 0.0621], ["Hf", 0.0905, 0.5251, 0.4173], ["O", 0.9912, 0.6514, 0.3934], ["Si", 0.7839, 0.9137, 0.5851], ["O", 0.2094, 0.6555, 0.0069], ["O", 0.5482, 0.1003, 0.7649], ["Hf", 0.498, 0.1436, 0.9157], ["O", 0.0059, 0.4152, 0.5006], ["O", 0.7558, 0.7733, 0.6042], ["O", 0.789, 0.9546, 0.8786], ["O", 0.4554, 0.9149, 0.3464], ["Si", 0.0454, 0.2984, 0.5556], ["Si", 0.1075, 0.3245, 0.2157], ["O", 0.6089, 0.7974, 0.835], ["O", 0.5214, 0.3085, 0.8851], ["O", 0.0381, 0.3145, 0.6895], ["O", 0.0003, 0.9985, 0.8597], ["O", 0.4006, 0.6244, 0.3707], ["Si", 0.9517, 0.6955, 0.2738], ["O", 0.0408, 0.5796, 0.774], ["O", 0.4985, 0.4887, 0.7752], ["O", 0.1929, 0.9905, 0.9628], ["Si", 0.5397, 0.2073, 0.1496], ["Hf", 0.4886, 0.0667, 0.3826], ["O", 0.3969, 0.8409, 0.9159], ["O", 0.0202, 0.0225, 0.3439], ["O", 0.6996, 0.6375, 0.4288], ["O", 0.5671, 0.9761, 0.9658], ["O", 0.3379, 0.8009, 0.5207], ["Si", 0.0929, 0.684, 0.068], ["O", 0.6141, 0.7137, 0.2418], ["Hf", 0.3502, 0.7852, 0.3471], ["Hf", 0.3796, 0.3378, 0.7914], ["O", 0.7604, 0.966, 0.1622], ["Hf", 0.8523, 0.9665, 0.2978], ["O", 0.3662, 0.4011, 0.4066], ["Si", 0.701, 0.6271, 0.2915], ["O", 0.2001, 0.8288, 0.3127], ["O", 0.1732, 0.2809, 0.522], ["O", 0.8992, 0.7466, 0.8018], ["Si", 0.0478, 0.2998, 0.9925], ["O", 0.3994, 0.2701, 0.6474], ["O", 0.4002, 0.7521, 0.1848], ["Si", 0.4928, 0.5805, 0.6757], ["O", 0.5293, 0.3413, 0.17], ["O", 0.7504, 0.3171, 0.8305], ["O", 0.0599, 0.236, 0.305], ["O", 0.6658, 0.4997, 0.2529], ["O", 0.7966, 0.9251, 0.4516], ["O", 0.1273, 0.8193, 0.0879], ["O", 0.6212, 0.1722, 0.0437], ["Hf", 0.6456, 0.4313, 0.8745], ["O", 0.9768, 0.1906, 0.5022], ["O", 0.4352, 0.7014, 0.6966], ["Si", 0.4393, 0.8023, 0.6024], ["O", 0.0077, 0.0007, 0.0941], ["O", 0.3522, 0.1437, 0.4006], ["O", 0.2313, 0.5535, 0.4912], ["Si", 0.8444, 0.2339, 0.8693], ["O", 0.7244, 0.5737, 0.8384], ["O", 0.5702, 0.144, 0.2608], ["Si", 0.5572, 0.0239, 0.6518], ["O", 0.8549, 0.1327, 0.3231]]}, "run_times": ["r²SCAN and HSE06 on the channel's crystal in our DFT code (8 atoms): 279 s on 16 vCPUs (AMD EPYC).", "melt, quench and vibrations of the glass with PET-MAD, 6 runs (105 atoms): 2,410 to 2,754 s each on 4 vCPUs (AMD EPYC).", "r²SCAN relaxation of the glass in our DFT code, 6 runs (105 atoms): 123 to 707 s each on 16 vCPUs (AMD EPYC, Intel Xeon).", "levels of the glass in our DFT code, once with HSE06 and twice with dielectric-dependent PBE0, 6 runs (105 atoms): 325 to 522 s each on 16 vCPUs (AMD EPYC).", "melt and quench of the insulator on the channel with PET-MAD, 10 runs (250 atoms): 879 to 1,473 s each on 16 vCPUs (AMD EPYC, Intel Xeon).", "r²SCAN relaxation of the stack in our DFT code, 10 runs (250 atoms): 295 to 1,118 s each on 16 vCPUs (AMD EPYC, Intel Xeon)."]}